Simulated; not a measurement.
{"formula": "AgAl(SeO4)2", "space_group": "C2/m", "property": "Raman spectrum", "method": {"name": "harmonic modes at Γ, from force constants, Born charges and Raman tensors by perturbation theory in r²SCAN, with Placzek's formula for a powder's areas at 532 nm and 300 K, off resonance", "program": "The DFT code, with our own scripts for the modes, their symmetries and their areas", "known_error": "In our tests on 40 insulators, half of 110 measured Raman lines were met within 1.4%, and nine in ten within 7%; the line of largest area was the one that is measured strongest in 8 of 10 crystals (whose spectra we took from memory), and no efficiency was set against a measured one."}, "notes": ["Strongest means of largest area. Widths aren't calculated, and a narrow line may stand taller.", "Only a few kinds of bond are examined in naming a mode's motion, so it may also stretch others.", "Wavevectors q are in the reciprocal axes of the conventional cell.", "The remaining notes are on the crystal's structure and ground state.", "r²SCAN puts Cu's and Ag's filled d levels too high, so such a compound's gap is typically 0.8 to 1.5 eV too narrow, and can close."], "caution": "Some of these results are doubtful; see the notes after them.", "structure": {"cell": {"a": 8.101, "b": 5.314, "c": 7.237, "beta": 87.74}, "sites": [["Ag", "2a", 0, 0, 0], ["Al", "2c", 0, 0, 0.5], ["Se", "4i", 0.3627, 0, 0.2863], ["O", "4i", 0.2276, 0, 0.4617], ["O", "4i", 0.2903, 0, 0.0822], ["O", "8j", 0.0172, 0.2488, 0.6905]], "relaxed_in": "r²SCAN", "starting_structure": "a calculated one, made by putting other elements into a structure from the Materials Project or the Crystallography Open Database and relaxing it with the learned potential PET-OMat"}, "values": {"lines_allowed_by_symmetry": 15, "strongest_line_cm-1": 903, "strongest_line_percent_of_area": 36, "strongest_line_efficiency_1e-9_per_cm_per_sr": 400, "total_efficiency_1e-9_per_cm_per_sr": 1100, "lines": [{"frequency_cm-1": 75, "symmetry": "Bg", "area_percent_of_strongest": 11, "kinetic_energy_and_motion": "O 97%; turns SeO₄ groups"}, {"frequency_cm-1": 128, "symmetry": "Ag", "area_percent_of_strongest": 4, "kinetic_energy_and_motion": "Se 51%, O 49%; shifts SeO₄ groups"}, {"frequency_cm-1": 152, "symmetry": "Bg", "area_percent_of_strongest": 3, "kinetic_energy_and_motion": "O 50%, Se 50%; shifts SeO₄ groups"}, {"frequency_cm-1": 159, "symmetry": "Ag", "area_percent_of_strongest": 13, "kinetic_energy_and_motion": "Se 51%, O 49%; shifts SeO₄ groups"}, {"frequency_cm-1": 253, "symmetry": "Bg", "area_percent_of_strongest": 3, "kinetic_energy_and_motion": "O 97%; turns SeO₄ groups"}, {"frequency_cm-1": 296, "symmetry": "Ag", "area_percent_of_strongest": 41, "kinetic_energy_and_motion": "O 72%, Se 28%"}, {"frequency_cm-1": 366, "symmetry": "Ag", "area_percent_of_strongest": 16, "kinetic_energy_and_motion": "O 98%; bends SeO₄ groups"}, {"frequency_cm-1": 377, "symmetry": "Bg", "area_percent_of_strongest": 8, "kinetic_energy_and_motion": "O 79%, Se 21%; bends SeO₄ groups"}, {"frequency_cm-1": 408, "symmetry": "Ag", "area_percent_of_strongest": 12, "kinetic_energy_and_motion": "O 81%, Se 19%; bends SeO₄ groups"}, {"frequency_cm-1": 418, "symmetry": "Bg", "area_percent_of_strongest": 11, "kinetic_energy_and_motion": "O 95%; bends SeO₄ groups"}, {"frequency_cm-1": 521, "symmetry": "Ag", "area_percent_of_strongest": 11, "kinetic_energy_and_motion": "O 90%; bends SeO₄ groups"}, {"frequency_cm-1": 788, "symmetry": "Bg", "area_percent_of_strongest": 10, "kinetic_energy_and_motion": "O 82%, Se 18%; stretches Se–O antisymmetrically"}, {"frequency_cm-1": 835, "symmetry": "Ag", "area_percent_of_strongest": 27, "kinetic_energy_and_motion": "O 85%, Se 15%; stretches Se–O antisymmetrically"}, {"frequency_cm-1": 903, "symmetry": "Ag", "area_percent_of_strongest": 100, "kinetic_energy_and_motion": "O 98%; stretches Se–O symmetrically"}, {"frequency_cm-1": 970, "symmetry": "Ag", "area_percent_of_strongest": 10, "kinetic_energy_and_motion": "O 78%, Se 22%; stretches Se–O antisymmetrically"}], "optical_modes_by_where_symmetry_allows_them": {"Raman": "9Ag + 6Bg", "infrared": "7Au + 11Bu"}, "mean_electronic_permittivity": 3.09}, "ground_state": {"method": "r²SCAN", "program": "dft", "energy_above_hull_meV_per_atom": 0, "magnetic_order": "none"}, "notes_on_the_results": {"notes": ["In the vibration at 903 cm⁻¹, with the largest move of an atom taken as 0.1 Å, the first-order changes of length include +0.04 to +0.10 Å for Se–O (1.61 to 1.66 Å long, and changing most at 1.64), −0.09 to −0.04 Å for Al–O (1.85 to 1.92 Å long, and changing most at 1.85) and −0.05 to −0.01 Å for Ag–O (2.45 to 2.60 Å long, and changing most at 2.45).", "For the three strongest lines, the sites with at least 15% of the kinetic energy are: O1 (45%), O2 (31%) and O3 (22%) in the Ag line at 903 cm⁻¹; O2 (42%), Se (28%) and O3 (25%) in the Ag line at 296 cm⁻¹; O3 (63%), O1 (22%) and Se (15%) in the Ag line at 835 cm⁻¹. An element's sites are numbered in the structure's order.", "With a least direct gap of only 2.55 eV in r²SCAN, the Raman strengths are rough, and in our test a gap of 1.2 eV gave ZnO the wrong strongest line. They grow fast as a gap narrows, so any error in the gap shows in them, and a laser of 2.33 eV that is near the real gap, or above it, gives other strengths, by resonance.", "Its harmonic spectrum, by frozen waves, has a mode of 20i cm⁻¹ at q = (1/2, 0, 1/4), so the crystal may distort at 0 K, and all of this is for the undistorted structure."]}, "run_times": {"this_property": ["r²SCAN DFPT Γ-point phonons, permittivity and Born charges with their ground state (12 atoms, 96 k-points, further k-points of its own for the field's response): 74 s on 16 vCPUs (AMD EPYC).", "r²SCAN DFPT Raman tensors and χ⁽²⁾ with their ground state (12 atoms, 100 k-points, further k-points of its own for the field's response): 2.6 min on 16 vCPUs (Intel Xeon).", "Together these used 61 vCPU-minutes."]}}